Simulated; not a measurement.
{"material": "amorphous La₈₁Al₁₄Hf₅ oxynitride with 5% N", "family": "amorphous high-κ oxides", "design": {"base": "La", "second": "Hf", "second_percent": 5, "third": "Al", "third_percent": 14, "fourth": null, "fourth_percent": 0, "nitrogen": 5}, "nominal_atomic_percent": {"Al": 5.63, "Hf": 2.01, "La": 32.56, "N": 2.99, "O": 56.81}, "method": "One cell of this glass, which learned potentials quenched from the melt and DFT then relaxed. One cell's values scatter about the glass's. Springs kept the hot anions from pairing. So fast a quench leaves more disorder than a real glass has, and the composition may really crystallise or unmix. VASP then calculated the cells in r²SCAN+rVV10 at one k-point, without spin. A cell counts as relaxed if no force is over 0.15 eV/Å. A learned potential proposes how the ions follow a strain or a field, and directions in which it slides are pinned. That can leave one cell's modulus a fifth too high. The moduli are Voigt's averages, an upper bound. Neighbours are counted within 1.32 times the cation's usual distance to its three nearest anions, and their means are over the cations. The mean bond length averages each kind of bond's median. The formation energy is from the elements' crystals and molecules, whose runs had their own cutoff and k-meshes, with no correction. The electrons' responses are plain r²SCAN's. The spectrum is of independent electrons on a finer mesh, with the empty bands raised by HSE06's shift. Tauc's line is fitted where α is 30,000 to 200,000 per cm, and no gap is given where it ends well below the cells' lowest transitions. The index is at 633 nm, from ε∞ in a finite field, with that spectrum's dispersion.", "check_against_measurements": {"summary": "Against measurements on dense films and bulk glasses of oxides and oxynitrides, this method's mean error, and its root-mean-square error in a change, were: density 1% low and 5% (45 cases); Young's modulus 18% low and 21% (29 cases); index 1% high and 3% (34 cases); dielectric constant κ 3% low and 37% (76 cases); Tauc gap 13% low and 23% (31 cases, and 1 with no value). Over amorphous materials of all sorts, they were 1% high and 2% for 50 bond lengths, and 1% high and 13% for 53 coordination numbers. No formation energy or thermal conductivity was compared.", "properties": {"density": {"bar": "met", "least_change_taken_as_resolved": "12%"}, "Young's modulus": {"bar": "missed, with an error in a change of 21% (23% among films), against a bar of 11% and 64% for predicting no change", "least_change_taken_as_resolved": "26%"}, "refractive index": {"bar": "missed, with an error in a change of 4.1% among films, against a bar of 3.5% and 19% for predicting no change", "least_change_taken_as_resolved": "7%"}, "dielectric constant κ": {"bar": "missed, with an error in a change of 37% (45% among films), against a bar of 15% and 90% for predicting no change", "least_change_taken_as_resolved": "57%"}, "Tauc gap": {"bar": "missed, with an error in a change of 23%, against a bar of 9% and 39% for predicting no change", "least_change_taken_as_resolved": "26%"}, "mean bond length": {"bar": "missed, with an error in a change of 2.7% among films, against a bar of 2% and 22% for predicting no change", "least_change_taken_as_resolved": "4%"}, "mean coordination number": {"bar": "missed, with an error in a change of 13% (15% among films), against a bar of 10% and 69% for predicting no change", "least_change_taken_as_resolved": "17%"}}}, "known_limit": "In the comparison with measurements, five of nine films with much La or Zr had a calculated κ of 1.6 to 1.8 times the measured one, though two of LaLuO₃ had a third too little. So a rise in κ that comes from adding either may not be real.", "atoms_in_the_cell": {"Al": 5, "Hf": 2, "La": 32, "N": 3, "O": 55}, "density_g_per_cm3": 6.021, "youngs_modulus_gpa": 79.873, "mean_coordination": 6.051, "mean_bond_length_angstrom": 2.408, "formation_energy_ev_per_atom": -3.505, "static_dielectric_constant": 22.471, "refractive_index": 2.069, "tauc_gap_ev": 3.707, "bulk_modulus_gpa": 84.671, "shear_modulus_gpa": 29.742, "electronic_dielectric_constant": 4.121, "hse06_gap_between_levels_at_gamma_ev": 3.266, "failures": [], "structure_from_the_learned_potential": {"cubic_cell_side_angstrom": 11.733, "positions_angstrom": {"Al": [[9.514, 2.486, 9.219], [3.696, 10.781, 3.922], [1.442, 5.693, 9.297], [9.084, 6.187, 6.829], [10.741, 0.785, 7.114]], "Hf": [[5.596, 5.974, 7.395], [6.646, 3.948, 10.661]], "La": [[4.905, 1.442, 5.18], [7.693, 11.34, 7.283], [7.248, 7.743, 4.573], [4.672, 6.565, 10.603], [1.221, 2.257, 10.363], [9.969, 0.718, 4.169], [4.248, 5.153, 3.969], [1.542, 2.318, 4.034], [10.489, 2.075, 1.102], [0.936, 8.365, 3.782], [10.634, 8.853, 7.258], [7.24, 6.438, 1.29], [10.675, 10.947, 10.265], [4.188, 11.457, 10.434], [4.865, 9.34, 7.189], [7.6, 3.253, 6.666], [7.666, 2.998, 2.824], [4.169, 2.851, 8.227], [10.162, 8.625, 1.296], [7.071, 10.615, 1.986], [9.96, 5.678, 10.104], [7.306, 0.695, 10.848], [2.054, 11.453, 7.328], [1.407, 5.505, 1.303], [1.637, 11.399, 1.411], [1.782, 8.648, 10.373], [10.371, 5.289, 4.034], [2.069, 6.595, 6.48], [4.392, 2.435, 1.299], [0.187, 3.687, 7.137], [4.022, 8.39, 1.922], [7.625, 8.631, 10.016]], "N": [[3.888, 10.996, 5.759], [2.425, 9.784, 3.058], [0.091, 0.905, 2.829]], "O": [[8.48, 10.314, 11.647], [2.864, 2.115, 6.143], [8.067, 3.476, 9.178], [1.008, 8.49, 6.07], [8.554, 0.717, 2.244], [5.597, 6.778, 3.058], [5.74, 0.303, 0.721], [2.041, 4.071, 8.914], [5.971, 8.13, 0.209], [10.866, 3.564, 9.326], [3.142, 9.921, 0.03], [2.797, 6.772, 8.907], [0.129, 0.683, 11.589], [7.037, 9.49, 6.12], [7.698, 1.745, 4.953], [5.463, 2.252, 10.364], [2.898, 1.068, 8.985], [9.249, 7.419, 11.533], [9.584, 7.24, 5.501], [5.089, 4.262, 6.329], [2.867, 1.298, 0.103], [0.33, 6.002, 7.944], [9.29, 1.648, 7.654], [9.06, 10.016, 8.701], [4.468, 7.066, 6.154], [7.358, 5.933, 6.519], [8.175, 5.375, 3.249], [0.326, 9.677, 8.825], [10.021, 3.128, 3.328], [11.353, 6.806, 2.391], [0.544, 6.232, 10.7], [5.244, 10.06, 3.276], [0.056, 0.843, 8.488], [7.446, 5.811, 10.701], [10.136, 11.081, 6.305], [5.43, 3.139, 3.401], [2.914, 6.988, 0.305], [0.314, 3.634, 0.46], [3.251, 10.001, 8.741], [5.349, 4.796, 9.05], [5.819, 7.568, 8.671], [6.079, 1.575, 7.313], [8.16, 8.52, 2.615], [6.327, 10.727, 9.205], [5.337, 4.723, 0.354], [11.525, 1.688, 5.819], [0.157, 9.597, 0.186], [9.279, 7.028, 8.35], [2.567, 6.809, 3.405], [9.478, 1.332, 10.507], [3.433, 0.788, 3.262], [2.784, 3.863, 2.529], [0.936, 4.795, 5.235], [7.72, 3.037, 0.388], [9.735, 4.594, 6.47]]}}, "structure_relaxed_by_dft": {"cubic_cell_side_angstrom": 11.735, "positions_angstrom": {"Al": [[9.53, 2.464, 9.28], [3.847, 10.868, 3.892], [1.447, 5.606, 9.346], [9.044, 6.213, 6.833], [10.695, 0.628, 7.172]], "Hf": [[5.578, 5.922, 7.34], [6.754, 4.042, 10.656]], "La": [[4.991, 1.597, 5.156], [7.578, 11.281, 7.021], [7.31, 7.754, 4.495], [4.657, 6.533, 10.568], [1.233, 2.191, 10.383], [10.004, 0.828, 4.19], [4.243, 5.218, 3.965], [1.579, 2.353, 3.977], [10.457, 2.144, 1.058], [1.038, 8.455, 3.806], [10.523, 8.926, 7.299], [7.251, 6.349, 1.211], [10.542, 10.859, 10.399], [4.057, 11.342, 10.376], [4.726, 9.283, 7.228], [7.656, 3.266, 6.759], [7.766, 3.172, 2.886], [4.236, 2.838, 8.273], [10.176, 8.463, 1.344], [7.173, 10.742, 1.835], [10.044, 5.695, 10.02], [7.166, 0.515, 10.349], [2.117, 11.69, 7.089], [1.451, 5.503, 1.336], [1.61, 11.393, 1.426], [1.672, 8.553, 10.454], [10.454, 5.375, 4.121], [1.944, 6.69, 6.584], [4.461, 2.42, 1.243], [0.181, 3.648, 7.139], [4.088, 8.435, 1.888], [7.572, 8.515, 9.924]], "N": [[4.06, 11.11, 5.735], [2.518, 9.868, 3.114], [0.136, 0.931, 2.873]], "O": [[8.416, 10.257, 11.546], [2.888, 2.122, 6.139], [8.192, 3.597, 9.201], [0.944, 8.644, 6.139], [8.583, 0.902, 2.267], [5.632, 6.787, 3.022], [5.822, 0.26, 0.436], [2.089, 4.014, 8.953], [5.942, 8.102, 0.159], [10.964, 3.424, 9.391], [3.087, 9.899, 0.038], [2.728, 6.76, 8.938], [0.057, 0.681, 11.601], [6.925, 9.311, 6.16], [7.702, 1.783, 5.012], [5.612, 2.342, 10.384], [2.875, 1.096, 8.94], [9.232, 7.252, 11.56], [9.62, 7.273, 5.551], [5.186, 4.14, 6.3], [2.894, 1.273, 0.091], [0.263, 5.891, 8.046], [9.353, 1.649, 7.706], [8.895, 10.248, 8.662], [4.328, 6.919, 6.139], [7.346, 5.91, 6.47], [8.278, 5.514, 3.28], [11.493, 9.003, 9.296], [10.134, 3.204, 3.451], [11.445, 6.799, 2.467], [0.567, 6.117, 10.769], [5.348, 10.172, 3.163], [11.732, 0.316, 8.518], [7.248, 5.991, 10.525], [9.976, 11.076, 6.193], [5.51, 3.194, 3.325], [2.922, 6.999, 0.318], [0.423, 3.561, 0.531], [3.002, 9.98, 8.682], [5.379, 4.772, 9.002], [5.73, 7.525, 8.587], [6.17, 1.547, 7.457], [8.265, 8.717, 2.661], [6.082, 10.543, 9.016], [5.321, 4.705, 0.3], [11.671, 1.521, 5.976], [0.167, 9.61, 0.443], [9.183, 7.07, 8.348], [2.604, 6.866, 3.36], [9.304, 1.342, 10.576], [3.549, 0.873, 3.247], [2.828, 3.886, 2.549], [0.97, 4.835, 5.313], [8.005, 3.765, 0.522], [9.755, 4.622, 6.54]]}}, "run_times": ["melt and quench on the learned potential PET-MAD-S 1.6 (with VASP's single points, to correct its pressure), 6 runs (97 to 102 atoms): 6,593 to 16,364 s each on 4 vCPUs (AMD EPYC).", "r²SCAN+rVV10 relaxation in VASP, 6 runs (97 to 102 atoms): 1,093 to 9,157 s each on 16 vCPUs (AMD EPYC, Intel Xeon).", "r²SCAN response to a field in VASP, 4 runs (97 to 102 atoms): 3,300 to 5,521 s each on 16 vCPUs (AMD EPYC).", "r²SCAN+rVV10 force constants in VASP, 4 runs (97 to 102 atoms): 1,170 to 3,433 s each on 16 vCPUs (AMD EPYC).", "r²SCAN+rVV10 elastic constants in VASP, 6 runs (97 to 102 atoms): 2,184 to 5,235 s each on 16 vCPUs (AMD EPYC, Intel Xeon).", "HSE06 levels in VASP, 4 runs (97 to 102 atoms): 561 to 657 s each on 16 vCPUs (AMD EPYC).", "r²SCAN optical spectrum in VASP, 4 runs (97 to 102 atoms): 1,363 to 2,899 s each on 16 vCPUs (AMD EPYC, Intel Xeon)."]}